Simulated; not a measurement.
{"formula": "RuIrB2", "space_group": "P-6m2", "property": "Mössbauer parameters", "of": {"nucleus": "193Ir"}, "method": {"name": "r²SCAN", "program": "dft", "known_error": "These runs use's own PAW data, which differ from the ground state's."}, "notes": ["Spin–orbit coupling is left out, which can move the gradients at and beside Ir. In our tests it moved some heavy elements' by next to nothing, and Bi's in Bi₂Se₃ by over half."], "structure": {"cell": {"a": 2.934, "c": 5.555}, "sites": [["Ru", "1a", 0, 0, 0], ["Ir", "1b", 0, 0, 0.5], ["B", "2h", "1/3", "2/3", 0.2472]], "relaxed_in": "r²SCAN", "starting_structure": "a calculated one from the Alexandria database"}, "values": {"sites": {"Ir": {"isomer_shift_mm_per_s": -0.3, "quadrupole_splitting_mm_per_s": -2.48, "Vzz_1e21_V_per_m2": -16.1, "asymmetry": 0, "Vzz_axis": "along c"}}}, "ground_state": {"method": "r²SCAN", "program": "dft", "energy_above_hull_meV_per_atom": 21, "magnetic_order": "none"}, "notes_on_the_results": {"notes": ["The parameters are for atoms at rest. Velocities are for the γ ray of 73 keV. The splitting has the sign of eQVzz, for the ground level's tabulated quadrupole moment Q of +751 mb (Stone, IAEA, INDC(NDS)-0833, 2021).", "By Löwdin's projections in the DFT code, Ir's d orbitals hold 7.73 electrons, and dxy + dx²−y² − (dxz + dyz)/2 − dz² is +0.28, with z along the axis of Vzz. These counts move charge from anions to cations, so they compare only between sites with like neighbours, and to about 0.03 electron. A positive imbalance makes Vzz more positive, but uneven p orbitals, which aren't counted, often outweigh it.", "The isomer shift is against Ir metal, from the density at the nucleus by a straight line that is fitted to the measured shifts of 7 sites. So few sites make the known error itself unsure, and five of them are complex ions, which we calculated in salts of our own choice."]}, "run_times": {"this_property": ["r²SCAN single point with electric field gradients (4 atoms, 28,880 k-points): 1.7 min on 4 vCPUs (Intel Xeon).", "r²SCAN single point with electric field gradients on a coarser k-mesh as a check (4 atoms, 11,760 k-points): 56 s on 4 vCPUs (Intel Xeon).", "r²SCAN single point (4 atoms, 6,348 k-points): 19 s on 4 vCPUs (AMD EPYC).", "Together these used 12 vCPU-minutes."]}}